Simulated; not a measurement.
{"formula": "Li2IrIn", "space_group": "F-43m", "property": "Bader charges", "method": {"name": "r²SCAN, with Bader's analysis of the density", "program": "our DFT code", "known_error": "In our tests on over 100 crystals, our DFT code's and VASP's mean charges of an element differed by 0.01 e in the median, and by about 0.3 e at most, in perchlorates, where our DFT code's match a calculation with all the electrons."}, "notes": ["A Bader charge is not an oxidation state: in a salt it's usually smaller, and in an alloy it also counts how the atoms share the space.", "Our own script averages the atoms' charges, and gives any maximum of the density on a bond between two like atoms of a non-metal or metalloid to those atoms.", "Electrons between the atoms, as in an electride, count as an atom's unless the density has a maximum there.", "The values leave out spin–orbit coupling."], "structure": {"cell": {"a": 6.262}, "sites": [["Li", "4a", 0, 0, 0], ["Li", "4c", 0.25, 0.25, 0.25], ["Ir", "4b", 0.5, 0.5, 0.5], ["In", "4d", 0.75, 0.75, 0.75]], "relaxed_in": "r²SCAN", "starting_structure": "a calculated one from the Materials Project"}, "values": {"mean_charges_e": {"Li": 0.85, "Ir": -1.79, "In": 0.09}, "mean_basin_volumes_Å3": {"Li": 3.4, "Ir": 32.4, "In": 22.2}}, "ground_state": {"method": "r²SCAN", "program": "our DFT code", "energy_above_hull_meV_per_atom": 35, "magnetic_order": "none"}, "run_times": {"this_property": ["Our DFT code, r²SCAN single point with Bader charges (4 atoms, 15×15×15 k-mesh): 11 s on 4 vCPUs (AMD EPYC)."]}}